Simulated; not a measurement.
{"formula": "LiNbO3", "space_group": "R3c", "property": "the electronic and static permittivities, Born charges and optical vibrations at Γ", "method": {"name": "the dielectric response, starting from the crystal as relaxed in HSE06+D3", "program": "our DFT code", "run_in": "HSE06+D3", "as_run": ["Our DFT code calculated the response to a field and the vibrations at Γ by perturbation theory in HSE06+D3, for the relaxed crystal. The force constants come from a coarser k-mesh than usual, and are corrected by the change that r²SCAN shows between the two."], "by_quantity": ["birefringence: HSE06+D3, of the electrons alone, at long wavelengths; in size", "refractive index: HSE06+D3, of the electrons alone, at long wavelengths"], "in_general": "Perturbation theory gives the electronic permittivity and, except in most magnets, the Born charges. Where it can't take the ground state's functional, another stands in. Harmonic vibrations give the ions' part. Against measurements, r²SCAN's electronic permittivity was typically 5% off (HSE06's 2%), at worst 31% high or 66% low, and the top frequency 3%. Across 120 crystals, r²SCAN's static permittivity was typically 4% off below 20, and 21% above. Our DFT code gives the electrons' response and force constants. A repeat uses VASP. Our own scripts take slopes where runs give only forces or Berry phases, impose symmetry and sum rules, find the modes, and apply Gonze and Lee's formulas."}, "notes": ["Our DFT code calculated the response to a field and the vibrations at Γ by perturbation theory in HSE06+D3, for the relaxed crystal. The force constants come from a coarser k-mesh than usual, and are corrected by the change that r²SCAN shows between the two."], "values": {"electronic_permittivity": 4.6, "static_permittivity": 33.6, "refractive_index": 2.144, "birefringence": 0.054, "lowest_optical_vibration_at_Γ_in_cm⁻¹": 163, "highest_vibration_at_Γ_without_the_longitudinal_shift_in_cm⁻¹": 927, "highest_vibration_at_Γ_with_the_longitudinal_shift_in_cm⁻¹": 927}, "structure": {"cell": {"a": 5.066, "c": 13.716}, "sites": [["Li", "6a", 0, 0, 0], ["Nb", "6a", 0, 0, 0.2174], ["O", "18b", 0.0422, 0.3448, 0.2807]], "relaxed_in": "HSE06+D3", "starting_structure": "a measured one from the Crystallography Open Database"}, "notes_on_the_results": {"notes": ["Electronic permittivity ε∞, with the ions held: 4.68 in the plane of a and b and 4.44 along c, with a mean of 4.60. Well below the gap and above the vibrations, the mean gives a refractive index of 2.144, and the birefringence is 0.054, with the lower index for a field along c.", "Born charges in e, as means over directions: Li +1.14, Nb +6.93, O −2.69 (principal values −5.09, −1.59 and −1.39). For a shift and a field along c they are +1.03, +6.51 and −2.51.", "Static permittivity, with the ions free and the cell held: 38.6 in the plane of a and b and 23.5 along c, with a mean of 33.6. Of the 29.0 that the ions add to the mean, 13.9 comes from the vibration at 163 cm⁻¹ (kinetic energy 67% O and 30% Nb), 5.41 from that at 260 cm⁻¹ (71% O and 26% Nb) and 3.42 from that at 279 cm⁻¹ (90% O). The polar vibrations' mean frequency, weighted by what each adds and taken over inverse squares, is 206 cm⁻¹.", "Optical vibrations at Γ, without the longitudinal shift, run from 163 to 927 cm⁻¹, and number 27. The lowest one's kinetic energy is 67% O and 30% Nb, and the highest one's 99% O. With the field that a long polar wave brings, the polar vibrations reach 901 cm⁻¹ at most, so the highest frequency is still the 927 of one that isn't polar."]}, "run_times": {"this_calculation": ["Our DFT code, HSE06+D3 DFPT Γ-point phonons with their ground state (10 atoms, 4×4×4 k-mesh): 4.8 min on 16 vCPUs (Intel Xeon).", "Our DFT code, r²SCAN DFPT Γ-point phonons with their ground state (10 atoms, 4×4×4 k-mesh): 61 s on 4 vCPUs (AMD EPYC).", "Our DFT code, r²SCAN DFPT Γ-point phonons with their ground state (10 atoms, 108 k-points): 59 s on 16 vCPUs (AMD EPYC).", "Our DFT code, HSE06 single point (10 atoms, 3×3×3 k-mesh): 8 s on 16 vCPUs (Intel Xeon).", "Our DFT code, HSE06 DFPT permittivity and Born charges with their ground state (10 atoms, 3×3×3 k-mesh, 4×4×4 k-mesh for the field's response in a reduced basis, 3×3×3 k-mesh for the exact exchange in that response): 4.4 min on 16 vCPUs (Intel Xeon).", "Together these used 2.8 vCPU-hours."]}}